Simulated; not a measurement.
{"formula": "NaBa2CeSe4", "space_group": "P2/m", "property": "band gap", "method": {"name": "HSE06, without phonons or spin–orbit coupling", "program": "dft", "known_error": "We have no test on such magnets, and in our tests on 44 magnetic insulators of 3d metals HSE06 missed the measured gap by 0.7 eV on average."}, "notes": ["The remaining notes are on the crystal's structure and ground state.", "r²SCAN leaves the 4f electron of trivalent Ce at the Fermi level, which can make an insulator a metal. A partly filled 4f shell has several states in r²SCAN, and a calculation can end in one that is up to 0.1 eV per atom above the lowest.", "r²SCAN+rVV10 can choose the wrong magnetic order, or give one to a crystal that really has none."], "caution": "The crystal's structure or ground state is in some doubt; see the notes after the results.", "values": {"band_gap_eV": 2.1, "gap_type": "direct", "valence_top_at": "Γ", "conduction_bottom_at": "Γ", "least_direct_gap_eV": 2.1}, "structure": {"cell": {"a": 7.719, "b": 4.493, "c": 7.689, "beta": 108.92}, "sites": [["Na", "1a", 0, 0, 0], ["Ba", "1e", 0.5, 0.5, 0], ["Ba", "1g", 0.5, 0, 0.5], ["Ce", "1f", 0, 0.5, 0.5], ["Se", "2m", 0.2246, 0, 0.7368], ["Se", "2n", 0.2296, 0.5, 0.2549]], "relaxed_in": "r²SCAN+rVV10", "starting_structure": "a calculated one from the Alexandria database"}, "ground_state": {"method": "r²SCAN+rVV10", "program": "dft", "energy_above_hull_meV_per_atom": 53, "band_gap_eV": 0.61, "magnetic_order": "ferromagnetic", "kind_of_order_is_decided_in_this_method": false}, "notes_on_the_results": {"notes": ["Both edges belong to the majority spin.", "The remaining notes are on the crystal's structure and ground state.", "The magnetic order is undecided, since the lowest states are too close to rank with confidence.", "The gap depends on the order: in r²SCAN+rVV10 and on the same k-points, another state, with opposed spins and no net moment, has a gap that is 0.07 eV wider."]}, "run_times": {"this_property": ["HSE06 single point with band energies (8 atoms, 45 k-points, bands at 9 k-points, spin-polarised): 7.0 min on 16 vCPUs (Intel Xeon)."]}}